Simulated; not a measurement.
{"material": "amorphous SiO₂/largely crystalline HfO₂ with an oxide layer of 75% Dy and 25% Lu", "family": "dipole layers between amorphous silica and largely crystalline hafnia", "design": {"dopant": "Dy", "codopant": "Lu", "share": 25}, "added_cations_1e14_per_cm2": {"Dy": 5.44, "Lu": 1.81}, "method": "Learned potentials made this structure. NEP89 quenched the two films, and PET-MAD relaxed them, and then, with every mass set to 25 u, melted the middle of the stack at 5000 K, held it at 3200 K for 4.5 ps, cooled it to 1400 K in 9 ps and then to 100 K, and relaxed it. r²SCAN in our DFT code at 500 eV (PAW, Γ point, dipole correction) then relaxed it for up to 12 steps, towards 0.12 eV/Å. Atoms tagged 0 stayed where the potentials put them, and those tagged 2 moved as one body. The undoped stacks' and crystalline oxides' values were calculated beforehand in our DFT code, with the same PAW files. A threshold shift is the vacuum step of a blank, which is the same stack with a layer of HfO₂, less this stack's. The learned potential is poor for open 4f shells, so it melted Y in place of Dy, and only the DFT relaxation tells the two apart. There Dy is trivalent, with its 4f electrons held in the core, so their levels are left out of the gap.", "check_against_measurements": "This method missed its check: for six elements, differences between mean shifts were 0.32 V off, where 0.25 was allowed and predicting no change gives 0.44. That supports a large change's direction, and not its size. The other quantities are unchecked. Measured with Dy alone, in other stacks: about −0.25 V from a 1 nm cap, of which an unknown share reached the interface (Van Elshocht et al., Journal of Vacuum Science and Technology B 27, 209, 2009). No measured shift was compared for Lu.", "limits": "There is no silicon channel, gate metal or fixed charge, and the layer was put at the interface by hand. The potentials have no explicit long-range electrostatics. PET-MAD's energies favour large dipoles more than r²SCAN's do, so it probably exaggerates differences between layers. The slab's free faces can set its gap. The melt's height is fixed by an assumed volume for each oxide, which the added thickness mostly repeats.", "note": "This is one small glass. Its step scatters from glass to glass by 0.6 to 1.2 V, depending on the layer, so only the mean of many is a prediction. A state's shares are as our DFT code divides it among the atoms, and another division would give other shares.", "caution": "Some of these results are doubtful; see the notes after them.", "zero_of_the_shifts": "The blank only adds HfO₂ to HfO₂, which should shift nothing, yet its vacuum step lies 0.26 ± 0.05 V from that of the stack with no layer, for an unknown cause. So the zero of these shifts is unsure by about that much, and those from the blank were mostly more negative than the measured ones.", "threshold_shift_of_all_cells_V": {"mean": -0.38, "standard_error": 0.07, "cells": 128, "mean_from_the_stack_with_no_layer": -0.116}, "r2SCAN": {"vacuum_step_hafnia_less_silica_eV": -1.117, "slab_gap_eV": 3.943, "highest_filled_state_shares": {"Si": 0.0, "O": 0.93, "Hf": 0.03, "Dy": 0.03, "Lu": 0.01}, "lowest_empty_state_shares": {"Si": 0.0, "O": 0.38, "Hf": 0.58, "Dy": 0.03, "Lu": 0.0}, "threshold_shift_V": -0.905, "largest_force_left_eV_per_angstrom": 0.094, "dopants": {"Dy": {"effective_coordination_number": 4.77, "oxygen_bond_angstrom": 2.236, "share_of_its_oxygens_on_Si": 0.32, "share_of_its_oxygens_on_Hf": 0.75}, "Lu": {"effective_coordination_number": 5.58, "oxygen_bond_angstrom": 2.233, "share_of_its_oxygens_on_Si": 0.64, "share_of_its_oxygens_on_Hf": 0.27}}, "Si_O_Si_bridges": 41, "oxygens_on_one_Si": 14, "O_O_bonds": 0}, "structure_from_the_learned_potentials": {"cell_angstrom": [10.5, 10.5, 29.0], "elements": "Si O Si O Si O Si Si O O O Si O Si O O O Si O O O O Si O Si O O O O Si O O O O O O Si Si Si Si Si O O O O O Si O O O O O O O O O Si O O O Si Si O O O Si O Si O O Si Si O O Hf Hf O O Hf O Hf O O O O Hf Hf O Hf O Hf O O Hf O O O O O Hf O Hf O O O O Hf O O O O Hf O O Hf O O Hf Hf O O Hf O Hf Hf O Hf O O O Hf O O O Hf O O O O O O Hf Hf O Dy O Lu Dy O Lu Dy O Dy O O O O O O Dy O O O Dy", "tags": "01010000111111011111110110011001001011101000011110000010000101001101001012122112212112211222111221112121111122121111221112221212122122122212122211111111111111111111", "positions_angstrom": [[3.743, 9.258, 7.234], [5.568, 6.292, 13.71], [0.996, 9.025, 6.392], [3.405, 2.169, 10.728], [5.669, 6.847, 7.4], [3.729, 0.395, 7.447], [1.188, 6.043, 6.073], [9.689, 3.949, 5.841], [8.686, 10.236, 9.964], [4.258, 10.479, 11.771], [9.143, 3.042, 14.825], [8.694, 1.195, 9.256], [9.587, 8.928, 11.904], [0.503, 4.966, 11.554], [6.398, 7.084, 8.825], [8.464, 4.542, 16.81], [2.045, 4.948, 12.007], [8.9, 3.029, 16.429], [0.206, 4.667, 9.972], [6.882, 9.542, 11.867], [7.88, 3.462, 12.494], [10.455, 3.804, 12.62], [3.985, 4.706, 6.194], [8.926, 9.266, 14.451], [9.203, 2.835, 13.202], [5.349, 4.508, 5.268], [6.988, 3.467, 7.102], [8.672, 2.511, 10.211], [9.565, 1.345, 12.881], [10.188, 5.199, 8.507], [9.614, 4.097, 7.468], [2.011, 1.216, 12.68], [8.946, 6.193, 8.791], [3.477, 3.138, 6.432], [10.339, 6.4, 11.956], [4.702, 2.614, 8.514], [4.74, 5.49, 14.854], [8.217, 9.137, 11.025], [4.622, 3.038, 10.078], [4.295, 1.884, 7.13], [7.475, 3.397, 10.923], [2.595, 9.152, 6.084], [4.532, 5.652, 7.444], [8.241, 4.316, 5.136], [0.747, 9.041, 8.003], [4.43, 4.587, 10.377], [0.43, 7.917, 11.793], [7.916, 7.564, 10.73], [1.332, 8.52, 12.935], [8.18, 1.117, 6.098], [0.695, 7.567, 5.725], [9.844, 1.242, 8.107], [0.072, 10.287, 5.904], [0.232, 5.026, 5.255], [2.029, 10.384, 10.24], [2.716, 5.594, 5.669], [6.854, 4.629, 5.95], [5.634, 1.477, 6.317], [7.288, 1.22, 8.508], [6.072, 2.636, 10.747], [9.772, 1.103, 6.456], [5.211, 9.246, 12.163], [5.046, 8.304, 6.897], [3.22, 8.6, 8.627], [7.356, 4.95, 10.383], [7.612, 6.387, 9.66], [6.85, 6.189, 6.46], [1.785, 9.042, 9.311], [0.929, 5.877, 7.684], [10.278, 2.436, 5.657], [2.882, 0.768, 11.378], [7.044, 1.832, 7.012], [5.805, 4.823, 15.912], [3.011, 2.985, 21.851], [7.23, 6.304, 16.701], [1.762, 6.477, 23.438], [5.866, 4.731, 23.862], [7.824, 1.882, 16.888], [4.553, 6.691, 19.187], [0.616, 4.728, 23.864], [1.763, 2.979, 23.438], [4.082, 1.164, 20.178], [8.261, 2.978, 21.852], [5.734, 2.834, 18.846], [3.641, 3.788, 17.59], [9.674, 8.227, 22.334], [7.013, 2.98, 23.438], [9.973, 1.262, 20.209], [0.015, 3.054, 19.428], [0.618, 8.228, 23.858], [4.425, 8.231, 22.333], [5.54, 9.981, 22.048], [4.548, 4.813, 20.195], [3.624, 3.042, 19.502], [4.283, 0.631, 17.364], [0.618, 1.23, 23.861], [8.26, 6.482, 21.851], [8.471, 2.952, 19.165], [2.626, 6.716, 18.602], [2.711, 7.826, 16.764], [3.059, 4.733, 23.81], [1.76, 3.701, 16.979], [0.288, 6.476, 22.048], [6.536, 10.383, 18.918], [2.196, 9.543, 18.17], [3.179, 9.477, 15.646], [4.633, 10.055, 19.061], [0.128, 7.951, 20.046], [0.291, 2.98, 22.048], [3.009, 9.979, 21.85], [0.783, 7.574, 16.142], [9.675, 4.727, 22.335], [4.609, 8.314, 17.685], [1.841, 1.94, 18.418], [2.222, 0.544, 16.699], [1.07, 4.602, 15.289], [8.31, 1.233, 23.809], [1.762, 9.978, 23.435], [5.228, 9.665, 15.715], [1.807, 4.144, 19.709], [5.786, 0.926, 15.31], [9.676, 1.23, 22.334], [5.867, 1.229, 23.863], [7.011, 6.48, 23.437], [8.118, 1.013, 18.752], [3.06, 8.23, 23.808], [0.884, 6.126, 19.675], [3.059, 1.231, 23.803], [4.562, 8.322, 20.237], [8.307, 4.731, 23.806], [4.425, 4.731, 22.334], [9.848, 4.839, 20.22], [8.31, 8.23, 23.81], [8.259, 9.981, 21.852], [10.148, 5.911, 16.05], [5.539, 2.98, 22.049], [3.01, 6.48, 21.851], [5.868, 8.232, 23.861], [6.369, 6.023, 18.555], [0.286, 9.978, 22.048], [10.303, 2.759, 17.272], [4.427, 1.23, 22.332], [7.013, 9.98, 23.439], [5.539, 6.482, 22.047], [7.419, 7.866, 13.808], [3.713, 6.464, 15.709], [0.197, 10.251, 13.622], [6.942, 4.223, 19.897], [2.381, 2.292, 15.624], [2.064, 3.325, 13.643], [0.716, 9.952, 19.701], [8.941, 7.06, 17.378], [5.462, 2.582, 16.65], [4.756, 7.889, 11.478], [5.38, 9.089, 13.784], [0.594, 10.484, 15.742], [9.494, 10.224, 18.251], [3.872, 4.416, 13.972], [6.728, 8.16, 15.944], [9.505, 9.023, 16.449], [8.519, 6.333, 14.908], [0.536, 5.276, 17.822], [1.136, 7.935, 10.314], [4.093, 5.9, 11.968]]}, "structure_after_r2SCAN": {"cell_angstrom": [10.5, 10.5, 29.0], "elements": "Si O Si O Si O Si Si O O O Si O Si O O O Si O O O O Si O Si O O O O Si O O O O O O Si Si Si Si Si O O O O O Si O O O O O O O O O Si O O O Si Si O O O Si O Si O O Si Si O O Hf Hf O O Hf O Hf O O O O Hf Hf O Hf O Hf O O Hf O O O O O Hf O Hf O O O O Hf O O O O Hf O O Hf O O Hf Hf O O Hf O Hf Hf O Hf O O O Hf O O O Hf O O O O O O Hf Hf O Dy O Lu Dy O Lu Dy O Dy O O O O O O Dy O O O Dy", "tags": "01010000111111011111110110011001001011101000011110000010000101001101001012122112212112211222111221112121111122121111221112221212122122122212122211111111111111111111", "positions_angstrom": [[3.743, 9.258, 7.234], [5.696, 6.148, 13.568], [0.996, 9.025, 6.392], [3.429, 2.121, 10.753], [5.669, 6.847, 7.4], [3.729, 0.395, 7.447], [1.188, 6.043, 6.073], [9.689, 3.949, 5.841], [8.717, 10.204, 9.895], [4.289, 10.389, 11.714], [9.331, 2.808, 14.689], [8.697, 1.187, 9.248], [9.667, 8.869, 11.772], [0.547, 4.892, 11.508], [6.398, 7.084, 8.825], [8.601, 4.357, 16.613], [2.085, 4.912, 11.956], [9.044, 2.839, 16.285], [0.232, 4.62, 9.931], [6.922, 9.56, 11.762], [7.926, 3.409, 12.478], [10.523, 3.67, 12.498], [3.985, 4.706, 6.194], [9.008, 9.138, 14.292], [9.271, 2.696, 13.059], [5.349, 4.508, 5.268], [6.988, 3.467, 7.102], [8.672, 2.517, 10.179], [9.545, 1.208, 12.637], [10.188, 5.199, 8.507], [9.614, 4.097, 7.468], [2.032, 1.081, 12.648], [8.946, 6.193, 8.791], [3.477, 3.138, 6.432], [10.354, 6.314, 11.916], [4.702, 2.614, 8.514], [4.884, 5.324, 14.708], [8.26, 9.116, 10.965], [4.631, 3.008, 10.082], [4.295, 1.884, 7.13], [7.477, 3.38, 10.917], [2.595, 9.152, 6.084], [4.532, 5.652, 7.444], [8.241, 4.316, 5.136], [0.747, 9.041, 8.003], [4.434, 4.56, 10.334], [0.468, 7.818, 11.727], [7.916, 7.525, 10.757], [1.38, 8.414, 12.864], [8.18, 1.117, 6.098], [0.695, 7.567, 5.725], [9.844, 1.242, 8.107], [0.072, 10.287, 5.904], [0.232, 5.026, 5.255], [2.019, 10.34, 10.224], [2.716, 5.594, 5.669], [6.854, 4.629, 5.95], [5.634, 1.477, 6.317], [7.288, 1.22, 8.508], [6.076, 2.614, 10.755], [9.772, 1.103, 6.456], [5.287, 9.176, 12.068], [5.046, 8.304, 6.897], [3.22, 8.6, 8.627], [7.354, 4.937, 10.392], [7.606, 6.371, 9.661], [6.85, 6.189, 6.46], [1.783, 9.003, 9.298], [0.929, 5.877, 7.684], [10.278, 2.436, 5.657], [2.917, 0.685, 11.344], [7.044, 1.832, 7.012], [5.949, 4.637, 15.743], [3.081, 2.818, 21.639], [7.381, 6.125, 16.539], [1.832, 6.31, 23.225], [5.935, 4.564, 23.649], [7.968, 1.693, 16.732], [4.691, 6.517, 18.975], [0.685, 4.56, 23.652], [1.832, 2.812, 23.225], [4.204, 0.985, 19.988], [8.33, 2.811, 21.64], [5.863, 2.653, 18.677], [3.789, 3.597, 17.398], [9.744, 8.06, 22.121], [7.082, 2.812, 23.226], [10.065, 1.073, 20.017], [0.13, 2.874, 19.275], [0.688, 8.06, 23.646], [4.494, 8.064, 22.121], [5.609, 9.814, 21.836], [4.654, 4.646, 19.99], [3.757, 2.861, 19.297], [4.424, 0.46, 17.193], [0.687, 1.062, 23.648], [8.329, 6.315, 21.639], [8.596, 2.778, 18.97], [2.761, 6.541, 18.4], [2.826, 7.671, 16.579], [3.128, 4.566, 23.597], [1.89, 3.538, 16.836], [0.358, 6.308, 21.836], [6.664, 10.211, 18.734], [2.343, 9.368, 17.982], [3.317, 9.315, 15.472], [4.761, 9.875, 18.886], [0.268, 7.786, 19.835], [0.36, 2.812, 21.835], [3.079, 9.811, 21.638], [0.915, 7.411, 15.949], [9.745, 4.56, 22.122], [4.754, 8.144, 17.5], [1.988, 1.755, 18.254], [2.369, 0.374, 16.507], [1.21, 4.43, 15.121], [8.379, 1.066, 23.597], [1.831, 9.81, 23.222], [5.379, 9.486, 15.594], [1.925, 3.98, 19.468], [5.958, 0.729, 15.166], [9.745, 1.063, 22.122], [5.937, 1.062, 23.651], [7.081, 6.313, 23.224], [8.267, 0.816, 18.591], [3.129, 8.062, 23.596], [1.002, 5.956, 19.457], [3.129, 1.064, 23.59], [4.66, 8.138, 20.037], [8.376, 4.563, 23.594], [4.494, 4.564, 22.122], [9.964, 4.674, 20.014], [8.38, 8.063, 23.597], [8.329, 9.814, 21.64], [10.291, 5.745, 15.844], [5.608, 2.813, 21.837], [3.08, 6.313, 21.639], [5.938, 8.065, 23.648], [6.514, 5.834, 18.383], [0.356, 9.811, 21.836], [10.444, 2.59, 17.127], [4.497, 1.062, 22.12], [7.083, 9.813, 23.226], [5.608, 6.314, 21.834], [7.527, 7.693, 13.635], [3.858, 6.299, 15.559], [0.253, 10.193, 13.484], [7.065, 4.045, 19.724], [2.516, 2.135, 15.466], [2.175, 3.202, 13.518], [0.86, 9.785, 19.511], [9.091, 6.862, 17.207], [5.628, 2.398, 16.478], [4.851, 7.827, 11.359], [5.485, 8.924, 13.668], [0.709, 10.331, 15.594], [9.632, 10.031, 18.076], [3.994, 4.276, 13.824], [6.884, 7.982, 15.79], [9.63, 8.828, 16.268], [8.651, 6.184, 14.732], [0.665, 5.13, 17.61], [1.179, 7.838, 10.255], [4.122, 5.88, 11.906]]}, "notes_on_the_results": {"known_limit": "Where our DFT code holds a lanthanide's 4f shell in the core, it uses pslibrary's PAW files with an added f projector. That projector was set by agreement with VASP, so a repeat in VASP isn't wholly independent. "}, "run_times": ["melt and quench of 2 cells with the learned potential PET-MAD, 64 runs (164 atoms): 1,991 to 6,834 s each on 4 vCPUs (AMD EPYC, Intel Xeon).", "r²SCAN relaxation in our DFT code, 128 runs (164 atoms): 151 to 884 s each on 16 vCPUs (AMD EPYC, Intel Xeon).", "HSE06 single point in our DFT code, 4 runs (164 atoms): 485 to 964 s each on 16 vCPUs (AMD EPYC, Intel Xeon)."]}